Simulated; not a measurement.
{"formula": "B6P", "space_group": "R-3m", "property": "cell", "units": {"volume": "Å³ per atom", "a": "Å", "c": "Å"}, "notes": ["A calculated cell leaves out zero-point and thermal expansion, unless its method names them.", "The starting structure is a calculated one from the Materials Project, with 14 atoms in the primitive cell.", "A method without structure_from relaxed the crystal itself. Its time sums all of its runs on this crystal, with any search of magnetic orders. A method with structure_from starts from that ground state, whose runs its time leaves out, and so does one with relaxed_again_from, which then relaxes the crystal by its own method. Runs on elements and free atoms, which many crystals share, are mostly left out too. Machines differ, so like runs' times can differ severalfold. K-points are counted before symmetry."], "calculated": {"the local density approximation": [{"method": "LDA", "program": "our DFT code", "values": {"volume": 8.47, "a": 5.928, "c": 11.695}, "vCPU_hours": 0.021, "longest_run": "Our DFT code, LDA single point (14 atoms, 80 k-points, spin-polarised): 5 s on 4 vCPUs (AMD EPYC)"}], "GGAs": [{"method": "AM05", "program": "VASP 6.6.1", "values": {"volume": 8.66, "a": 5.968, "c": 11.792}}, {"method": "BLYP", "program": "our DFT code", "values": {"volume": 8.94, "a": 6.026, "c": 11.94}, "vCPU_hours": 0.021, "longest_run": "Our DFT code, BLYP relaxation (14 atoms, 80 k-points, 7 steps): 6 s on 4 vCPUs (AMD EPYC)"}, {"method": "PBE", "program": "VASP 6.6.1", "values": {"volume": 8.78, "a": 5.992, "c": 11.853}}, {"method": "PBE", "program": "our DFT code", "values": {"volume": 8.78, "a": 5.994, "c": 11.853}, "vCPU_hours": 0.019, "longest_run": "Our DFT code, PBE relaxation (14 atoms, 80 k-points, 6 steps): 4 s on 4 vCPUs (AMD EPYC)"}, {"method": "PBEsol", "program": "our DFT code", "values": {"volume": 8.66, "a": 5.969, "c": 11.788}, "vCPU_hours": 0.021, "longest_run": "Our DFT code, PBEsol single point (14 atoms, 80 k-points, spin-polarised): 5 s on 4 vCPUs (AMD EPYC)"}, {"method": "PBEsol", "program": "VASP 6.6.1", "values": {"volume": 8.66, "a": 5.969, "c": 11.789}}, {"method": "revPBE", "program": "our DFT code", "values": {"volume": 8.9, "a": 6.019, "c": 11.913}, "vCPU_hours": 0.021, "longest_run": "Our DFT code, revPBE single point (14 atoms, 80 k-points, spin-polarised): 5 s on 4 vCPUs (AMD EPYC)"}, {"method": "RPBE", "program": "our DFT code", "values": {"volume": 8.93, "a": 6.026, "c": 11.932}, "vCPU_hours": 0.022, "longest_run": "Our DFT code, RPBE relaxation (14 atoms, 80 k-points, 7 steps): 6 s on 4 vCPUs (AMD EPYC)"}], "GGAs with dispersion forces": [{"method": "BEEF-vdW", "program": "VASP 6.6.1", "values": {"volume": 8.78, "a": 5.993, "c": 11.858}}, {"method": "optB86b-vdW", "program": "VASP 6.6.1", "values": {"volume": 8.77, "a": 5.993, "c": 11.839}}, {"method": "optB88-vdW", "program": "VASP 6.6.1", "values": {"volume": 8.78, "a": 5.995, "c": 11.851}}, {"method": "PBE+D3", "program": "our DFT code", "values": {"volume": 8.59, "a": 5.954, "c": 11.751}, "vCPU_hours": 0.021, "longest_run": "Our DFT code, PBE+D3 relaxation (14 atoms, 80 k-points, 7 steps): 5 s on 4 vCPUs (AMD EPYC)"}, {"method": "rev-vdW-DF2", "program": "VASP 6.6.1", "values": {"volume": 8.74, "a": 5.987, "c": 11.822}}, {"method": "revPBE+D3", "program": "our DFT code", "values": {"volume": 8.51, "a": 5.938, "c": 11.703}, "vCPU_hours": 0.026, "longest_run": "Our DFT code, revPBE+D3 relaxation (14 atoms, 80 k-points, 7 steps): 5 s on 4 vCPUs (AMD EPYC)"}, {"method": "rVV10", "program": "VASP 6.6.1", "values": {"volume": 8.81, "a": 6, "c": 11.86}}, {"method": "vdW-DF-cx", "program": "VASP 6.6.1", "values": {"volume": 8.77, "a": 5.994, "c": 11.838}}, {"method": "vdW-DF2", "program": "VASP 6.6.1", "values": {"volume": 8.95, "a": 6.031, "c": 11.931}}, {"method": "vdW-DF3-opt2", "program": "VASP 6.6.1", "values": {"volume": 8.71, "a": 5.981, "c": 11.806}}], "meta-GGAs": [{"method": "LAK", "program": "VASP 6.6.1", "values": {"volume": 8.81, "a": 5.995, "c": 11.891}}, {"method": "MS2", "program": "VASP 6.6.1", "values": {"volume": 8.63, "a": 5.959, "c": 11.793}}, {"method": "revTPSS", "program": "VASP 6.6.1", "values": {"volume": 8.67, "a": 5.971, "c": 11.794}}, {"method": "r²SCAN", "program": "our DFT code", "values": {"volume": 8.72, "a": 5.98, "c": 11.829}, "vCPU_hours": 0.048, "longest_run": "Our DFT code, r²SCAN relaxation (14 atoms, 80 k-points, 6 steps): 9 s on 4 vCPUs (AMD EPYC)"}, {"method": "r²SCAN", "program": "VASP 6.6.1", "values": {"volume": 8.71, "a": 5.977, "c": 11.829}}, {"method": "r²SCAN", "program": "ABINIT 10.8.3", "values": {"volume": 8.72, "a": 5.979, "c": 11.834}}, {"method": "r²SCAN+D3", "program": "our DFT code", "values": {"volume": 8.64, "a": 5.962, "c": 11.784}, "vCPU_hours": 0.029, "longest_run": "Our DFT code, r²SCAN+D3 relaxation (14 atoms, 80 k-points, 6 steps): 6 s on 4 vCPUs (AMD EPYC)"}, {"method": "r²SCAN+D4", "program": "our DFT code", "values": {"volume": 8.65, "a": 5.965, "c": 11.793}, "vCPU_hours": 0.028, "longest_run": "Our DFT code, r²SCAN+D4 single point (14 atoms, 80 k-points, spin-polarised): 6 s on 4 vCPUs (AMD EPYC)"}, {"method": "r²SCAN+rVV10", "program": "our DFT code", "values": {"volume": 8.7, "a": 5.976, "c": 11.814}, "vCPU_hours": 0.028, "longest_run": "Our DFT code, r²SCAN+rVV10 relaxation (14 atoms, 80 k-points, 7 steps): 6 s on 4 vCPUs (AMD EPYC)"}, {"method": "r²SCAN-L", "program": "VASP 6.6.1", "values": {"volume": 8.72, "a": 5.98, "c": 11.831}}, {"method": "SCAN", "program": "VASP 6.6.1", "values": {"volume": 8.65, "a": 5.962, "c": 11.801}}], "hybrid functionals": [{"method": "B3LYP", "program": "our DFT code", "values": {"volume": 8.78, "a": 5.99, "c": 11.862}, "vCPU_hours": 0.13, "longest_run": "Our DFT code, B3LYP relaxation (14 atoms, 50 k-points, 6 steps): 12 s on 16 vCPUs (AMD EPYC)"}, {"method": "HSE06", "program": "our DFT code", "values": {"volume": 8.66, "a": 5.966, "c": 11.794}, "vCPU_hours": 0.19, "longest_run": "Our DFT code, HSE06 relaxation (14 atoms, 50 k-points, 6 steps): 26 s on 16 vCPUs (Intel Xeon)"}, {"method": "HSE06", "program": "VASP 6.6.1", "values": {"volume": 8.64, "a": 5.964, "c": 11.78}}, {"method": "HSE06+D3", "program": "our DFT code", "values": {"volume": 8.47, "a": 5.928, "c": 11.698}, "vCPU_hours": 0.21, "longest_run": "Our DFT code, HSE06+D3 relaxation (14 atoms, 50 k-points, 6 steps): 32 s on 16 vCPUs (Intel Xeon)"}, {"method": "HSEsol", "program": "our DFT code", "values": {"volume": 8.58, "a": 5.95, "c": 11.752}, "vCPU_hours": 0.39, "longest_run": "Our DFT code, HSEsol relaxation (14 atoms, 50 k-points, 6 steps): 57 s on 16 vCPUs (Intel Xeon)"}, {"method": "PBE0", "program": "our DFT code", "values": {"volume": 8.65, "a": 5.965, "c": 11.791}, "vCPU_hours": 0.13, "longest_run": "Our DFT code, PBE0 relaxation (14 atoms, 50 k-points, 6 steps): 12 s on 16 vCPUs (AMD EPYC)"}, {"method": "r²SCAN0", "program": "our DFT code", "values": {"volume": 8.63, "a": 5.96, "c": 11.781}, "vCPU_hours": 0.17, "longest_run": "Our DFT code, r²SCAN0 relaxation (14 atoms, 50 k-points, 6 steps): 17 s on 16 vCPUs (AMD EPYC)"}, {"method": "r²SCANh", "program": "our DFT code", "values": {"volume": 8.68, "a": 5.971, "c": 11.81}, "vCPU_hours": 0.21, "longest_run": "Our DFT code, r²SCANh relaxation (14 atoms, 50 k-points, 5 steps): 21 s on 16 vCPUs (Intel Xeon)"}]}, "without_a_value": [{"methods": ["OFR2 in VASP"], "why": "Our set-up doesn't run it."}]}